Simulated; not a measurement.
{"formula": "La2SiO5", "space_group": "C2/c", "property": "point defect", "of": {"defect": "O vacancy", "site": ["O", "8f", 0.0167, 0.0891, 0.8947]}, "method": {"name": "r²SCAN supercell at one k-point, searched from several starting structures in PBEsol, corrected for its size, and set against HSE06's band edges", "program": "VASP 6.6.1, with our DFT code for the band edges and the permittivity, and pydefect 0.10.1 for the correction", "known_error": "Seven anion vacancies' levels were 0.6 eV from measured ones on average; formation energies were 0.5 eV off for Schottky and Frenkel pairs, nearly all in halides, and a like calculation of neutral oxygen vacancies was 0.8 eV off."}, "notes": ["The remaining notes are on the crystal's structure and ground state.", "The gap in r²SCAN is typically 20 to 30% too narrow, by our tests."], "caution": "Some of these results are doubtful; see the notes after them.", "structure": {"cell": {"a": 14.846, "b": 7.052, "c": 11.072, "beta": 121.6}, "sites": [["La", "8f", 0.0369, 0.2495, 0.4628], ["La", "8f", 0.1461, 0.1235, 0.8313], ["Si", "8f", 0.1787, 0.4153, 0.3126], ["O", "8f", 0.0167, 0.0891, 0.8947], ["O", "8f", 0.0964, 0.5143, 0.1589], ["O", "8f", 0.118, 0.2203, 0.3124], ["O", "8f", 0.1913, 0.4448, 0.9386], ["O", "8f", 0.2067, 0.13, 0.6649]], "relaxed_in": "r²SCAN", "starting_structure": "a calculated one from the Alexandria database"}, "values": {"host_band_gap_eV": 6.28, "stable_charges": [2, 1, 0, -1, -2], "further_charges_may_be_stable": true, "transition_levels": [{"charges": "+2/+1", "above_valence_band_eV": 3.84, "below_conduction_band_eV": 2.44}, {"charges": "+1/0", "above_valence_band_eV": 4.88, "below_conduction_band_eV": 1.4}, {"charges": "0/-1", "above_valence_band_eV": 5.83, "below_conduction_band_eV": 0.45}, {"charges": "-1/-2", "above_valence_band_eV": 6.08, "below_conduction_band_eV": 0.2}], "formation_energy_with_fermi_level_at_valence_band_top_eV": {"+2": -6.59, "+1": -2.75, "0": 2.12, "-1": 7.95, "-2": 14.03}, "formation_energy_with_fermi_level_in_mid_gap_eV": -0.31, "growth_for_these_energies": {"favours_the_defect": "most", "chemical_potentials_from_elements_at_0_K_eV": {"O": -4.96}, "in_equilibrium_with": ["solid La₄SiO₈ (structure by analogy)", "solid LaSi₂ from the Materials Project"]}, "opposite_growth": {"chemical_potentials_from_elements_at_0_K_eV": {"O": -1.1}, "in_equilibrium_with": ["O₂ gas at 1000 K and 1 bar"], "adds_to_formation_energy_eV": 3.86}, "unpaired_electrons": {"+2": 0, "+1": 1, "0": 0, "-1": 1, "-2": 0}, "capture_of_a_carrier": {"charge_before": 1, "captures": "hole", "zero_phonon_line_eV": 3.84, "relaxation_energy_eV": 1.11, "mean_phonon_energy_meV": 46, "huang_rhys_factor": null, "classical_barrier_to_nonradiative_capture_eV": 1.66, "emission_peak_if_radiative_eV": 2.72, "emission_width_at_300_K_eV": 0.63}}, "ground_state": {"method": "r²SCAN", "program": "our DFT code", "energy_above_hull_meV_per_atom": 23, "magnetic_order": "none"}, "notes_on_the_results": {"notes": ["Charges from +2 to −2 were calculated, in a supercell of 96 atoms whose images lie 11.1 Å apart. There, at one mean-value k-point, away from Γ, VASP relaxed 13 defect structures with PBEsol, and then, with r²SCAN, the best at each charge that the defect held. A relaxation stops, often at its first step in the second functional, once it is predicted to gain under 4 meV more in the first or 8 meV in the second, and that gain is counted. One that runs out of steps may have up to 50 meV left. The size correction (after Kumagai and Oba) uses a static permittivity of 13 to 22 by axis. Of three sites it is on the one that is lowest at a charge of +2, by 0.34 and 0.62 eV in PBEsol. Its other charges were started only there, and on another site its levels may differ. Of the five sites that O has, only three were calculated.", "Aligned by the mean electrostatic potential, HSE06's valence-band top lies 0.73 eV below r²SCAN's, and its conduction-band bottom 0.41 eV above r²SCAN's, whose gap is 5.15 eV with the supercell's settings. Unless it is said below, a deep level stays put while those edges move, so its depth changes by that edge's shift.", "At a charge of +2, its 4 nearest La (at first 2.38 to 2.47 Å away) move by 0.1 to 0.7 Å outwards. At a charge of +1, with one unpaired electron and 86% of the atoms' spin on four La, its 4 nearest La (at first 2.38 to 2.47 Å away) move by up to 0.3 Å outwards. At a charge of 0, its 4 nearest La (at first 2.38 to 2.47 Å away) move about 0.05 Å outwards. At a charge of −1, with one unpaired electron and 64% of the atoms' spin on three La, its 4 nearest La (at first 2.38 to 2.47 Å away) move by under 0.05 Å on average. At a charge of −2, its 4 nearest La (at first 2.38 to 2.47 Å away) move by under 0.05 Å on average.", "At a charge of +1 the defect can capture a hole from the valence-band top, which frees 3.84 eV. The atoms then move, by 7.5 amu^½ Å in mass-weighted distance, and give 1.11 eV to phonons, so the emission peaks at 2.72 eV. Of that relaxation, 0.39 eV is the correction for the cell's size, mostly for the ions' polarisation beyond it. The motion and its forces are only those within the cell. By the forces that set off that motion, the phonons' mean energy is 46 meV, and so the Huang–Rhys factor is 24. That makes the band 0.53 eV wide at half its height in the cold, and 0.63 eV at 300 K. The two states' parabolas cross 1.7 eV up, which is the classical barrier to capture without light. Any error in HSE06's gap passes into these energies. Stiff modes rule the phonons' mean energy, and far softer ones the atoms' motion, so that Huang–Rhys factor can't be trusted. The hole is taken from its band's edge, though by this method it first traps itself in this crystal, by 0.94 eV, which would lower the zero-phonon line by as much. In our tests in GaN, this method's emission peaks were 0.15 to 0.9 eV too low.", "Much of the conduction-band bottom lies on La, whose 4f levels r²SCAN misplaces, so the defect's levels are less sure than usual. That near the conduction-band bottom, and at so high a charge, (−1/−2) may not lie in the gap at all, given the error of the correction for the cell's size.", "A separate search, for the crystal's neutral vacancies, which our DFT code relaxed from a learned potential's guesses, found this defect lower, with a formation energy at the valence-band top of 1.11 eV at a charge of 0, though perhaps on another site. So a stable charge or a level may be missing or wrong here.", "O₂ is taken as no richer than at 1000 K and 1 bar, and all else is at 0 K. With the Fermi level less than 3.30 eV above the valence-band top its energy is below zero, so it would form until it had pushed the Fermi level back.", "The level (−1/−2) lies inside r²SCAN's own conduction band, and would leave the gap if it moved with that edge to HSE06's. HSE06 often makes so wide a gap too narrow, by a few tenths of an eV or, in the widest, by over 2 eV, so levels may lie further from one edge or both than is given, and one just inside the true gap may be missed. The edges' error also passes into the formation energies of charged states, and of those with a shallow or localised carrier.", "The remaining notes are on the crystal's structure and ground state.", "The crystal lies 23 meV per atom above another structure of this formula, one from the Materials Project in space group P2_1/c."]}, "run_times": {"this_property": ["Our DFT code, r²SCAN single point (32 atoms, 24 k-points): 18 s on 4 vCPUs (AMD EPYC).", "Our DFT code, HSE06 single point with band energies (32 atoms, 12 k-points, bands at 1 k-point): 3.1 min on 16 vCPUs (AMD EPYC).", "Our DFT code, r²SCAN single point with band energies (32 atoms, 45 k-points, bands at 4 k-points): 12 s on 16 vCPUs (AMD EPYC).", "Our DFT code, r²SCAN DFPT Γ-point phonons, permittivity and Born charges with their ground state (32 atoms, 24 k-points, further k-points of its own for the field's response): 1.7 min on 16 vCPUs (AMD EPYC).", "pydefect, finite-size charge corrections, 17 runs: 2 to 4 s each on 4 vCPUs, summing to 55 s.", "Its runs, timed or not, include those on the perfect crystal, and any on an element, but not those behind its hull of competing phases."]}}